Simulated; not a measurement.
{"formula": "Rb2K3NaI6", "space_group": "C2/m", "property": "Bader charges", "method": {"name": "r²SCAN+rVV10, with Bader's analysis of the density", "program": "our DFT code", "known_error": "In our tests on over 100 crystals, our DFT code's and VASP's mean charges of an element differed by 0.01 e in the median, and by about 0.3 e at most, in perchlorates, where our DFT code's match a calculation with all the electrons."}, "notes": ["A Bader charge is not an oxidation state: in a salt it's usually smaller, and in an alloy it also counts how the atoms share the space.", "Our own script averages the atoms' charges, and gives any maximum of the density on a bond between two like atoms of a non-metal or metalloid to those atoms.", "The values leave out spin–orbit coupling.", "The remaining notes are on the crystal's structure and ground state.", "The gap of a halide in r²SCAN+rVV10 is typically 25 to 35% too narrow, by our tests.", "With spin–orbit coupling a gap in r²SCAN+rVV10 is usually too narrow, so it needn't be nearer the real one than the gap without."], "structure": {"cell": {"a": 8.62, "b": 14.911, "c": 8.564, "beta": 109.67}, "sites": [["Rb", "4g", 0, 0.1651, 0], ["K", "2c", 0, 0, 0.5], ["K", "4h", 0, 0.3274, 0.5], ["Na", "2b", 0, 0.5, 0], ["I", "4i", 0.2731, 0, 0.2504], ["I", "8j", 0.2389, 0.3433, 0.2485]], "relaxed_in": "r²SCAN+rVV10", "starting_structure": "a calculated one from the Alexandria database"}, "values": {"mean_charges_e": {"Rb": 0.81, "K": 0.83, "Na": 0.88, "I": -0.83}, "mean_basin_volumes_Å3": {"Rb": 29.5, "K": 23.1, "Na": 11.4, "I": 62.8}}, "ground_state": {"method": "r²SCAN+rVV10", "program": "our DFT code", "energy_above_hull_meV_per_atom": 15, "magnetic_order": "none"}, "run_times": {"this_property": ["Our DFT code, r²SCAN+rVV10 single point with Bader charges (12 atoms, 100 k-points): 16 s on 16 vCPUs (Intel Xeon)."]}}